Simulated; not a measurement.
{"formula": "KTeO2Br", "space_group": "P2_1/m", "property": "spin–orbit splittings at the band edges", "method": {"name": "r²SCAN with spin–orbit coupling", "program": "dft", "known_error": "In our tests on 11 semiconductors with no atom heavier than tellurium, r²SCAN's split-off energies were typically 5% under the measured ones (in Carrier and Wei, arXiv:cond-mat/0403409), while its gaps are usually too narrow, and its spin splittings have had only one test against measurement (Sakano et al., arXiv:1205.3005)."}, "notes": ["The bands, and so the gap, were made self-consistent with spin–orbit coupling, with no atom moved.", "The crystal has an inversion, which with time reversal keeps every level twofold, so no band's spins are split.", "Coordinates of k are in the reciprocal axes of the conventional cell.", "The remaining notes are on the crystal's structure and ground state.", "The gap in r²SCAN is typically 20 to 30% too narrow, by our tests.", "With spin–orbit coupling a gap in r²SCAN is usually too narrow, so it needn't be nearer the real one than the gap without."], "structure": {"cell": {"a": 7.172, "b": 4.147, "c": 7.912, "beta": 99.08}, "sites": [["K", "2e", 0.207, 0.25, 0.4183], ["Te", "2e", 0.1532, 0.25, 0.9184], ["Br", "2e", 0.5221, 0.25, 0.7591], ["O", "2e", 0.0279, 0.25, 0.701], ["O", "2e", 0.933, 0.25, 0.0537]], "relaxed_in": "r²SCAN", "starting_structure": "a calculated one from the Alexandria database"}, "values": {"r²SCAN_gap_without_the_coupling_eV": 2.9, "r²SCAN_gap_with_the_coupling_eV": 2.76, "valence_top_at": "Γ", "conduction_bottom_at": "near k = (0, 0.35, 0.5)", "valence_spin_splitting_meV": 0, "valence_spin_splitting_coefficient_α_eV_Å": 0, "conduction_spin_splitting_meV": 0, "conduction_spin_splitting_coefficient_α_eV_Å": 0}, "ground_state": {"method": "r²SCAN", "program": "dft", "energy_above_hull_meV_per_atom": 82, "magnetic_order": "none"}, "notes_on_the_results": {"notes": ["Without the coupling, neither edge is a threefold level that lies clear of the other bands, so no split-off energy is given."]}, "run_times": {"this_property": ["r²SCAN+SOC single point with band energies (10 atoms, 48 k-points, with a search for the band edges over many further k-points): 15 s on 16 vCPUs (Intel Xeon)."]}}